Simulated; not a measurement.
{"formula": "CdSnSbP", "space_group": "Cc", "property": "point defect", "of": {"defect": "Sb on P's site"}, "method": {"name": "HSE06 supercell at one k-point, with the atoms held where r²SCAN+rVV10 left them after a search in PBEsol, and corrected for its size", "program": "VASP 6.6.1, with our DFT code for the band gap and the permittivities, and pydefect 0.10.1 for the correction", "known_error": "This sort of defect wasn't checked systematically, but donors' levels deeper than 0.1 eV were 0.3 eV from measured ones on average, and anion vacancies' 0.5 eV."}, "notes": ["An electron that might trap itself beside it wasn't sought. Only the nearest neighbours are listed, so longer bonds may be left out."], "caution": "Some of these results are doubtful; see the notes after them.", "values": {"host_band_gap_eV": 0.59, "stable_charges": [0], "transition_levels": []}, "structure": {"cell": {"a": 8.801, "b": 8.81, "c": 7.432, "beta": 125.24}, "sites": [["Cd", "4a", 0, 0.1485, 0], ["Sn", "4a", 0.0355, 0.3877, 0.5012], ["Sb", "4a", 0.1457, 0.121, 0.7504], ["P", "4a", 0.1446, 0.3806, 0.251]], "relaxed_in": "r²SCAN+rVV10", "starting_structure": "a calculated one from the Open Quantum Materials Database"}, "ground_state": {"method": "r²SCAN+rVV10", "program": "our DFT code", "energy_above_hull_meV_per_atom": 20, "magnetic_order": "none"}, "notes_on_the_results": {"notes": ["Charges from +2 to −2 were calculated, in a supercell of 48 atoms whose images lie 11.5 Å apart. There, at one mean-value k-point, away from Γ, VASP relaxed 17 defect structures with PBEsol, and then, with r²SCAN+rVV10, the best at each charge that the defect held. A relaxation stops, often at its first step in the second functional, once it is predicted to gain under 4 meV more in the first or 8 meV in the second, and that gain is counted. One that runs out of steps may have up to 50 meV left. The size correction (after Kumagai and Oba) uses a static permittivity of 13.7 to 14.7 by axis, from our DFT code's perturbation theory with r²SCAN. That functional gives this crystal a direct gap of only 0.31 eV, so the permittivity is a rough one, from a coarse k-mesh that avoids the points of high symmetry.", "VASP then ran HSE06 on two of the defect's structures and on the perfect cell, with the atoms held. Those are the states that were stable in r²SCAN or might become so, and the hybrid hasn't tested any other charge. The valence-band top is the perfect cell's highest level, moved by r²SCAN's step from its k-point to the true top, and the gap of 0.6 eV is HSE06's by our DFT code. These values leave out spin–orbit coupling, which narrows the ground state's gap by 0.07 eV.", "The defect is neutral at every Fermi level, with no level found in the gap. No positive state was found to be stable in the gap (though the crossing (+1/0) lies only 0.19 eV inside the valence band). No negative state was found to be stable in the gap.", "Counting from the valence-band top, the study from r²SCAN+rVV10's energies, in the same gap, has no level in the gap.", "At a charge of 0, it has 2 Cd at 2.77 Å and 2 Sn at 2.77 Å, where P had 2 Sn at 2.54 Å and 2 Cd at 2.56 Å.", "The remaining notes are on the crystal's structure and ground state.", "In r²SCAN+rVV10, a gap as narrow as this crystal's is often half the real one, or less."]}, "run_times": {"this_property": ["Our DFT code, r²SCAN single point, 2 runs (8 atoms): 9 s (36 k-points) and 16 s (180 k-points) on 4 vCPUs (Intel Xeon 6975P-C).", "Our DFT code, r²SCAN single point with band energies, 5 runs (8 atoms): from 8 s (100 k-points, bands at 1 k-point) to 52 s (100 k-points, bands at 177 k-points) on 4 vCPUs, summing to 1.8 min.", "Our DFT code, HSE06 single point with band energies (8 atoms, 75 k-points, bands at 4 k-points): 2.3 min on 16 vCPUs (AMD EPYC).", "Our DFT code, r²SCAN DFPT permittivity and Born charges with their ground state (8 atoms, 32 k-points): 2.9 min on 4 vCPUs (AMD EPYC 9R45).", "Our DFT code, r²SCAN DFPT Γ-point phonons with their ground state (8 atoms, 32 k-points): 21 min on 4 vCPUs (AMD EPYC 9R45).", "pydefect, finite-size charge corrections, 16 runs: 2 to 3 s each on 4 vCPUs, summing to 42 s.", "Its runs, timed or not, include those on the perfect crystal, and the semilocal search for the defect's structures."]}}